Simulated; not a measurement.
{"formula": "CaIrO3", "space_group": "Cmcm", "property": "barrier to an atom's migration", "of": {"atom": "O", "mechanism": "vacancy", "path": "the easiest that leads in all three directions"}, "method": {"name": "r²SCAN in a supercell, on paths from nudged elastic bands in the learned potential PET-OMat", "program": "The DFT code, with UPET 0.3.1 and ASE 3.30 for the paths", "known_error": ""}, "notes": ["The barrier is the least energy, above the lowest form of one isolated vacancy, at which the hops that were found join into one network in three directions. The energy to make the vacancy, its binding to other defects, and zero-point motion are left out.", "The supercell has 100 atoms and repeats every 9.3 Å, with the crystal's lattice held. The vacancy is neutral, since the crystal comes out as a metal. If the real one has a gap, its vacancy may be charged, and have another barrier.", "The potential's own figures and the size corrections come from structures that the learned potential PET-OMat relaxed and DFT didn't. The potential was trained on PBE.", "Each energy has its own size correction, for the strain between the defect and its periodic copies, which the potential finds in a cell of 300 atoms.", "The limiting hop is that of DFT's path, and needn't be the one that sets the potential's own barrier.", "An element's sites are numbered in the order in which the structure lists them.", "The search follows a limited number of forms and hops, and can miss a lower path.", "Fixed settings of the search for hops, unless a run says otherwise: BFGS relaxes the defect's forms to 0.015 eV/Å or for 150 steps, whichever comes first. Each hop is first relaxed halfway along, in up to 5 of the roomiest ways past the atoms in between. Only hops that may bear on a barrier, and a few more, get a band, by one of those ways. Another way gets one only if its middle lies below that band's top, so a lower way can be missed. A band starts with 5 to 9 images between its ends, and has springs of 1 eV/Å² and the improved tangent. FIRE moves it to 0.3 eV/Å or for 25 steps, and then, with its top image climbing and looser limits for the others, to 0.04 eV/Å or for 80 steps. A band that passes a resting place is split there. A top image that hasn't settled is then moved on its own, by BFGS. A hop is given up if its ends relax to other places, if over 0.12 eV/Å is left on its top image, or if an atom jumps over 2.2 Å between images. In a larger cell BFGS relaxes each form and saddle to 0.01 eV/Å or for 110 steps, with a saddle kept from moving along its unstable mode, or along its band if none is found. It counts as lost there if its fastest atom's distance to one of its 4 nearest neighbours changes by over 0.3 Å. Any band still running 120 minutes into the search is stopped, and so is any relaxation at 180 minutes.", "Fixed settings of the denser bands in PET-OMat: up to 12 hops that still have no saddle, and may decide the easiest path or the barrier that was asked for, get such bands from two starts, and keep the lower. Those have 7 to 35 images between their ends, whatever number the run has set, and springs of 5 eV/Å². FIRE moves them whole for up to 250 steps, and only then do their top images climb, by BFGS. They are given up 220 minutes into the search, and in this potential the search's other two limits on time are 180 minutes longer than usual.", "Fixed settings of DFT's correction of a hop: it takes up to 10 quasi-Newton steps, which start from the potential's force constants and move no atom over 0.2 Å. They end once the next is predicted to change the energy by under 0.02 eV, or 0.06 after the last that is allowed, and that change is added. A saddle whose first forces reach 0.15 eV/Å (rms) is also tested by a step off it, if any step is left.", "The values leave out spin–orbit coupling.", "The remaining notes are on the crystal's structure and ground state.", "Without a U, r²SCAN can turn an insulating oxide or halide with moments into a metal.", "The magnetic orders were compared without spin–orbit coupling, which is strong on Ir, and can change which is lowest.", "r²SCAN can give a metal moments that are too large, or that the real one lacks, and can choose the wrong order."], "caution": "Some of these results are doubtful; see the notes after them.", "structure": {"cell": {"a": 3.17, "b": 9.778, "c": 7.288}, "sites": [["Ca", "4c", 0, 0.2483, 0.25], ["Ir", "4a", 0, 0, 0], ["O", "4c", 0, 0.9217, 0.25], ["O", "8f", 0, 0.3745, 0.5506]], "relaxed_in": "r²SCAN", "starting_structure": "a measured one from the Crystallography Open Database"}, "values": {"barrier_in_all_three_directions_eV": 2.61, "hops_calculated_in_DFT": [{"between": "O2 and O2", "length_Å": 3.0, "saddle_above_the_lowest_form_eV": 2.4}, {"between": "O2 and O2", "length_Å": 2.91, "direction": "along c", "saddle_above_the_lowest_form_eV": 2.47}, {"between": "O2 and O1", "length_Å": 2.74, "saddle_above_the_lowest_form_eV": 2.52}, {"between": "O2 and O2", "length_Å": 2.56, "direction": "in the bc plane", "saddle_above_the_lowest_form_eV": 2.61}, {"between": "O2 and O1", "length_Å": 2.93, "saddle_above_the_lowest_form_eV": 2.7}], "neighbours_of_the_moving_atom": {"at_the_limiting_saddle": "2 Ir at 1.77 Å and 4 O at 2.60 Å", "nearest_other_atom_there": "Ca at 3.12 Å", "nearest_Ir_there_had_they_not_moved": "1.59 Å", "nearest_Ir_when_it_is_on_its_lattice_site": "2 at 2.04 Å"}, "size_correction_in_the_barrier_eV": -0.04, "by_the_learned_potential_alone": {"barrier_in_all_three_directions_eV": 2.25, "energies_along_the_limiting_hop_without_size_correction_eV": [0.0, 0.71, 2.09, 2.24, 1.78, 0.51, 0.02], "limiting_hop_bows_by_Å": 0.0}}, "ground_state": {"method": "r²SCAN", "program": "dft", "energy_above_hull_meV_per_atom": 0, "magnetic_order": "antiferromagnetic", "kind_of_order_is_decided_in_this_method": false}, "notes_on_the_results": {"notes": ["As the potential relaxes it, without DFT, the vacancy is lowest at O2. It is 0.33 eV higher at O1.", "The supercell's net moment is 0.3 μB with the vacancy at rest, and 0.7 at the saddle. Each was started from one pattern of spins, and other states of the spins or orbitals, which weren't searched, could shift the barrier.", "On the potential's vacancy and saddle, r²SCAN found forces of 0.19 eV/Å (rms). Relaxing them in r²SCAN moved atoms by up to 0.22 Å. That took 1 step for the vacancy and 4 steps for the saddle.", "Of 11 candidate hops, the potential has a finished band for 6. The search dropped 2 of the 11 beforehand, for lying over about 5 eV halfway or for sliding to another resting place. With no correction for the cell's size, it has the limiting hop's top at 2.24 eV. The lowest hop that this calculation left to the potential is one from O2 to O2, of 3.17 Å along a, with its top at 2.69 eV. Those with no finished band include one from O2 to O1, of 3.24 Å in the bc plane, whose roughly relaxed middle lies at 3.44 eV.", "The easiest path, which crosses the crystal along a, takes 2.40 eV, by a calculation that rests partly on structures which only the potential relaxed.", "To the potential this lattice is squeezed, with a mean pressure of 5.3 GPa, which can shift its own values. PET-OMat takes no spins as input, and learned mostly from parallel ones.", "In the supercell the potential has 2.21 eV for the saddle that limits its own easiest path, and on the same structures, with no atom moved, a second potential, MACE-MPA-0, has 1.93 eV.", "The remaining notes are on the crystal's structure and ground state.", "Learned potentials relaxed some other structures of this formula and put them higher, and DFT didn't calculate them, so one may still be lower.", "The magnetic order is undecided, since the lowest states are too close to rank with confidence.", "Spin–orbit coupling takes the ground state's density of states at the Fermi level from 0.24 to 0.34 per eV per atom."]}, "run_times": {"this_property": ["The learned potential PET-OMat, relaxations and nudged elastic bands for a vacancy's hops, then single points of the smaller cell in MACE-MPA-0 (99 atoms, at least 6 paths, minima and saddles relaxed again with 299 atoms): 3.0 min on 16 vCPUs (Intel Xeon).", "The learned potential PET-OMat, finite-difference Hessian to precondition DFT's steps, 6 runs (99 atoms): 59 to 85 s each on 4 vCPUs (AMD EPYC), summing to 7.2 min.", "r²SCAN single point, 2 runs (99 atoms, 48 k-points, spin-polarised): 4.6 to 8.0 min each on 16 vCPUs (AMD EPYC).", "r²SCAN single point, 15 runs (99 atoms, 48 k-points, spin-polarised): 2.9 to 9.6 min each on 16 vCPUs (AMD EPYC), summing to 76 min.", "Together these used 25 vCPU-hours."]}}